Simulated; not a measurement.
{"property": "core-level binding energies and their shifts (XPS)", "surface": "hydroxylated α-Al₂O₃(0001), with 15.3 bridging OH per nm²", "species": "Ta(NtBu)(NMe2)3 ((tert-butylimido)tris(dimethylamido)tantalum), adsorbed whole. Its Ta is bonded to 1 O of the surface. It accepts 3 hydrogen bonds.", "structure_from": "r²SCAN+rVV10 in our DFT code relaxed it, after a search with a learned potential. It's the lowest structure found in which the adsorbate stays whole, and its reactions, which may lead lower, weren't searched for. In that functional it lies at -1.14 eV from the clean slab and the free adsorbate.", "series": ["Core levels after adsorption of compounds of Ta on hydroxylated α-Al₂O₃(0001), with 15.3 bridging OH per nm², changing the ligands", "Core levels after adsorption of Ta(NtBu)(NMe2)3 on the metals, nitrides and oxides that meet in selective deposition, changing the surface"], "slab": "The slab was cut from the bulk crystal, with 4 Al–O₃–Al layers, of which the lowest is held. Each outer Al was replaced by three H. Its back is bare and relaxed. Here its cell has 49 Al, 84 O, 48 H, Ta, 10 C and 4 N in all, on 1.37 nm², which makes 0.73 of the added species per nm².", "definition": "A binding energy is the energy that takes one electron out of that atom's core shell, with the other electrons relaxed and the nuclei held, as in the main line of an X-ray photoelectron spectrum (XPS). It counts from the clean face's vacuum level, with the substrate's own lines held where they are on the clean face, as spectra are aligned in practice. A measured spectrum counts from the sample's Fermi level, and so lies several eV lower, so it's the distances between the lines here, the substrate's included, that compare with one. A shift is this line less the other, so that a positive one is a higher binding energy. Its initial-state part is the change in the depth of the shell's Kohn–Sham level without a hole, and its final-state part is the rest, which is negative where the hole is better screened. Satellites, multiplets and vibrations are left out.", "method": "Plane-wave PAW DFT in VASP 6.6.1, in r²SCAN, HSE06 and PBEsol, all on that one structure, with a cutoff of 450 eV, real-space projectors, Gaussian smearing of 0.05 eV, the Γ point, and the Coulomb kernel cut off across the vacuum. The PAW files are Al_GW, O, H, Ta_pv, C and N_GW. Each energy is the difference of two self-consistent total energies, with and without the hole (ΔSCF). The hole is spherical and has no spin, and the rest of the core is frozen. The runs have no spin. The electron leaves the slab. Our own classical correction turns the thin slab, with a hole in every cell, into a thick solid with one hole. It treats the hole as a charge in a layered dielectric (after Komsa and Pasquarello, Phys. Rev. Lett. 110, 095505, 2013), whose permittivity is the slab's own answer to a field in r²SCAN. With a hole the bands' fillings are held, with few or no empty bands, so VASP's warnings of too few bands and of their order are expected. The energy is minimised until a step gains under 3 meV, or for at most 16 steps (twice, if those still gain over 30), in PBEsol from the ground state's orbitals, and then in each other functional from the last one's. That aims at the state which grows out of the ground state, though where the hole pulls an empty level down, electrons can drift into it. Charges are Bader's, from critic2, and count the hole's own. They're only a rough guide to a shift, since a hole makes its atom's basin swell, and the border between two atoms of one element moves easily. So a species' gain of Bader electrons overstates what the hole draws from the slab, most of all where its atom is bonded to the surface. A bond here is a distance within about 0.4 Å of the sum of two covalent radii.", "scale": "The calculation gives only differences, so each functional is made to match one measured line of each element, which no shift depends on: Ta 4f7/2 at 21.6 eV from the Fermi level in tantalum (as given by the X-Ray Data Booklet), with HSE06 made to match r²SCAN on TaCl5 gas instead; N 1s at 405.52 eV in NH3 gas (as given by Jana and Herbert, 2023); C 1s at 290.84 eV in CH4 gas (as given by Wang and Chong, 2025); O 1s at 539.9 eV in H2O gas (as given by Ozaki et al., 2016); Al 2p3/2 at 72.7 eV from the Fermi level in aluminium (as given by Preobrajenski et al., 2021), with HSE06 made to match r²SCAN on AlCl3 gas instead. ", "known_errors": "Our lab check was on OH, water and small molecules on oxides, half of them on TiO₂. r²SCAN missed 14 measured shifts between two lines of one element in one sample by 0.30 eV on average, or 11% of their mean size (HSE06 by 0.31 eV and PBEsol by 0.29 eV), and by 1.1 at most, and had the right sign in 14 of the 14 of 0.2 eV or more. It missed 4 distances between lines of unlike elements by 0.34 eV on average, or 0.16% (HSE06 by 0.26 eV and PBEsol by 0.53 eV), and by 0.5 at most. That met our own marks. It had no case like this one, with such a species on this sort of substrate, so these values' errors may be larger. A transition metal's own line in a compound is less sure: r²SCAN missed 6 measured shifts of Ti, Cr, Fe and Co between gases by 0.45 eV on average, or 18% (HSE06 by 0.30 eV). The scale of Ta and Al is set in a metallic crystal, and carries over to other materials less well. On such scales r²SCAN's binding energies of gases were off from measurements by -0.1 to +0.1 eV for Sn, -1.2 to -0.3 eV for Ti, -1.1 to -0.3 eV for Cr, +0.3 to +0.4 eV for Fe and +0.2 to +0.9 eV for Co (at most 0.3%), and no other element was tested. A distance between such a line and another element's has that error too, and shifts between like compounds should be surer. On the molecules by which we chose the PAW files, r²SCAN's shifts differed on average from those of all-electron PySCF, whose whole core relaxes, by 0.19 eV for Ta (6%; 3 molecules; 0.07 eV in the final-state part alone), 0.04 eV for N (1%; 8 molecules; 0.02 eV in the final-state part alone), 0.05 eV for C (1%; 10 molecules; 0.03 eV in the final-state part alone), 0.03 eV for O (2%; 8 molecules; 0.05 eV in the final-state part alone) and 0.15 eV for Al (6%; 6 molecules; 0.09 eV in the final-state part alone). In tests on a few insulators and semiconductors, a line moved by 0.03 eV on average and 0.16 at most with the holes twice as far apart, at the same coverage (21 holes, in PBEsol); by 0.03 eV on average and 0.10 at most with a thicker slab (9 holes, in PBEsol); by 0.01 eV on average and 0.08 at most with a finer k-mesh (15 holes, in PBEsol); by 0.03 eV on average and 0.13 at most with a cutoff of 600 eV and exact projectors (9 holes, in r²SCAN). Between our thin slabs of one compound, the distance of the substrate's own lines from each other varies by up to about 0.4 eV (0.7 in SrTiO₃). No shift of a surface species from a free molecule was checked against measurements, and such a one also has the error of the face's vacuum level. The lines are for this coverage, and include the field of the species in the other cells. In three PBEsol tests outside metals, a quarter of the coverage moved a line by 0.14 to 0.37 eV, or 14 to 27% of the species' change to the vacuum level. A line also depends on its structure: bonds 0.02 Å shorter moved one molecule's Hf 4f by 0.22 eV.", "substrate": {"about": "Its own lines are of a hole on one atom near the clean slab's middle, which is only 4 Å under its outermost atoms, moved by their initial-state shifts to the mean of that element's atoms there.", "binding_energy_eV": {"Al 2p3/2": {"r²SCAN": 77.52, "HSE06": 77.42, "PBEsol": 77.28}, "O 1s": {"r²SCAN": 534.24, "HSE06": 534.16, "PBEsol": 534.34}}, "standard_deviation_of_those_atoms'_levels_in_r²SCAN_eV": {"Al": 0.13, "O": 0.04}, "electronic_permittivity_in_the_slab's_middle_in_r²SCAN": 3.1, "change_of_the_vacuum_level_from_the_clean_face's_in_r²SCAN_eV": 0.22}, "lines": [{"line": "Ta 4f7/2", "atom": "Ta1", "which_is": "Ta in Ta(NtBu)(NMe2)3, bonded to 4 N, and to O of the surface", "atoms_like_it_with_itself": 1, "bond_lengths_ang": {"N": [1.8, 2.03, 2.04, 2.04], "surface O": [2.6]}, "height_over_the_clean_face's_outermost_heavy_atom_ang": 2.8, "binding_energy_eV": {"r²SCAN": 28.52, "HSE06": 28.44, "PBEsol": 28.08}, "shifts": [{"from": "free Ta(NtBu)(NMe2)3's Ta bonded to 4 N", "eV": {"r²SCAN": -0.5, "HSE06": -0.46, "PBEsol": -0.53}, "initial-state_part_in_r²SCAN_eV": 0.36, "final-state_part_in_r²SCAN_eV": -0.86}], "in_r²SCAN": {"bader_charge_without_and_with_the_hole_e": [2.45, 2.2], "species'_gain_of_bader_electrons_with_the_hole": 0.15, "correction_for_the_hole's_images_already_included_eV": 2.66}}, {"line": "N 1s", "atom": "N2", "which_is": "N in Ta(NtBu)(NMe2)3, bonded to 2 C and Ta", "atoms_like_it_with_itself": 3, "bond_lengths_ang": {"C": [1.46, 1.46], "Ta": [2.04]}, "hydrogen_bonds": ["accepted from O, 1.91 Å from the H"], "height_over_the_clean_face's_outermost_heavy_atom_ang": 2.7, "binding_energy_eV": {"r²SCAN": 402.31, "HSE06": 402.35, "PBEsol": 402.49}, "shifts": [{"from": "free Ta(NtBu)(NMe2)3's N bonded to 2 C and Ta", "eV": {"r²SCAN": -0.87, "HSE06": -0.87, "PBEsol": -0.85}, "initial-state_part_in_r²SCAN_eV": -0.04, "final-state_part_in_r²SCAN_eV": -0.83}], "in_r²SCAN": {"bader_charge_without_and_with_the_hole_e": [-1.27, -1.2], "species'_gain_of_bader_electrons_with_the_hole": 0.11, "range_of_the_like_atoms'_initial-state_shifts_from_this_one_eV": [-0.28, 0.01], "correction_for_the_hole's_images_already_included_eV": 2.61}}, {"line": "C 1s", "atom": "C3", "which_is": "C in Ta(NtBu)(NMe2)3, bonded to 3 H and N", "atoms_like_it_with_itself": 6, "bond_lengths_ang": {"H": [1.09, 1.1, 1.1], "N": [1.46]}, "height_over_the_clean_face's_outermost_heavy_atom_ang": 2.8, "binding_energy_eV": {"r²SCAN": 289.74, "HSE06": 289.76, "PBEsol": 289.7}, "shifts": [{"from": "free Ta(NtBu)(NMe2)3's C bonded to 3 H and N (the mean of 6 such atoms, at 290.95 eV in r²SCAN, which lie from 290.79 to 291.12)", "eV": {"r²SCAN": -1.22, "HSE06": -1.22, "PBEsol": -1.23}, "initial-state_part_in_r²SCAN_eV": -0.32, "final-state_part_in_r²SCAN_eV": -0.9}], "in_r²SCAN": {"bader_charge_without_and_with_the_hole_e": [0.32, -0.77], "species'_gain_of_bader_electrons_with_the_hole": 0.08, "range_of_the_like_atoms'_initial-state_shifts_from_this_one_eV": [-0.21, 0.23], "correction_for_the_hole's_images_already_included_eV": 2.61}}, {"line": "N 1s", "atom": "N4", "which_is": "N in Ta(NtBu)(NMe2)3, bonded to C and Ta", "atoms_like_it_with_itself": 1, "bond_lengths_ang": {"C": [1.45], "Ta": [1.8]}, "hydrogen_bonds": ["accepted from O, 2.22 Å from the H"], "height_over_the_clean_face's_outermost_heavy_atom_ang": 2.8, "binding_energy_eV": {"r²SCAN": 400.77, "HSE06": 400.82, "PBEsol": 400.98}, "shifts": [{"from": "free Ta(NtBu)(NMe2)3's N bonded to C and Ta", "eV": {"r²SCAN": -0.93, "HSE06": -0.94, "PBEsol": -0.94}, "initial-state_part_in_r²SCAN_eV": -0.07, "final-state_part_in_r²SCAN_eV": -0.86}], "in_r²SCAN": {"bader_charge_without_and_with_the_hole_e": [-1.29, -1.15], "species'_gain_of_bader_electrons_with_the_hole": 0.12, "correction_for_the_hole's_images_already_included_eV": 2.64}}, {"line": "C 1s", "atom": "C5", "which_is": "C in Ta(NtBu)(NMe2)3, bonded to N and 3 C", "atoms_like_it_with_itself": 1, "bond_lengths_ang": {"N": [1.45], "C": [1.53, 1.53, 1.54]}, "height_over_the_clean_face's_outermost_heavy_atom_ang": 3.5, "binding_energy_eV": {"r²SCAN": 289.94, "HSE06": 290.01, "PBEsol": 290.03}, "shifts": [{"from": "free Ta(NtBu)(NMe2)3's C bonded to N and 3 C", "eV": {"r²SCAN": -0.95, "HSE06": -0.95, "PBEsol": -0.98}, "initial-state_part_in_r²SCAN_eV": -0.22, "final-state_part_in_r²SCAN_eV": -0.73}], "in_r²SCAN": {"bader_charge_without_and_with_the_hole_e": [0.47, -0.66], "species'_gain_of_bader_electrons_with_the_hole": 0.09, "correction_for_the_hole's_images_already_included_eV": 2.7}}, {"line": "C 1s", "atom": "C6", "which_is": "C in Ta(NtBu)(NMe2)3, bonded to 3 H and C", "atoms_like_it_with_itself": 3, "bond_lengths_ang": {"H": [1.09, 1.09, 1.09], "C": [1.53]}, "height_over_the_clean_face's_outermost_heavy_atom_ang": 5.0, "binding_energy_eV": {"r²SCAN": 288.82, "HSE06": 288.83, "PBEsol": 288.85}, "shifts": [{"from": "free Ta(NtBu)(NMe2)3's C bonded to 3 H and C", "eV": {"r²SCAN": -0.94, "HSE06": -0.95, "PBEsol": -0.96}, "initial-state_part_in_r²SCAN_eV": -0.26, "final-state_part_in_r²SCAN_eV": -0.68}], "in_r²SCAN": {"bader_charge_without_and_with_the_hole_e": [0.04, -1.07], "species'_gain_of_bader_electrons_with_the_hole": 0.09, "range_of_the_like_atoms'_initial-state_shifts_from_this_one_eV": [-0.09, 0.06], "correction_for_the_hole's_images_already_included_eV": 2.8}}, {"line": "O 1s", "atom": "O7", "which_is": "surface O bonded to H and 2 Al, and to Ta of the species", "atoms_like_it_with_itself": 1, "bond_lengths_ang": {"H": [0.98], "Al": [1.88, 2.11], "species Ta": [2.6]}, "hydrogen_bonds": ["donated to O, 2.03 Å from the H", "donated to O, 2.15 Å from the H"], "height_over_the_clean_face's_outermost_heavy_atom_ang": 0.2, "binding_energy_eV": {"r²SCAN": 535.54, "HSE06": 535.49, "PBEsol": 535.49}, "shifts": [{"from": "the substrate's own line", "eV": {"r²SCAN": 1.3, "HSE06": 1.33, "PBEsol": 1.15}, "initial-state_part_in_r²SCAN_eV": 1.14, "final-state_part_in_r²SCAN_eV": 0.16}], "in_r²SCAN": {"bader_charge_without_and_with_the_hole_e": [-1.5, -0.93], "correction_for_the_hole's_images_already_included_eV": 2.43}}], "agreement_of_the_functionals": {"shifts_whose_sign_they_agree_on": 7, "shifts_whose_sign_they_disagree_on": 0, "their_mean_span": "0.05 eV, or 5% of the shifts' mean size"}, "clean_face's_top_atoms'_binding_energies_in_r²SCAN_eV": ["O bonded to H and 2 Al, 0.0 Å deep: 535.89", "O bonded to 4 Al, 2.2 Å deep: 534.48"], "structure": {"about": "In Å, with z along the outward normal. The atoms with lines are numbered, and the rest of the species and the slab's nearest atoms follow.", "cell_ang": [[12.576, 0.0, 0.0], [-6.288, 10.891, 0.0], [0.0, 0.0, 23.0]], "atoms": ["Ta1 0.00 0.00 0.00", "N2 1.66 -1.19 -0.10", "C3 -3.04 0.91 0.05", "N4 0.48 1.74 0.04", "C5 0.83 2.94 0.76", "C6 0.50 2.77 2.25", "O7 -0.01 0.01 -2.60", "C 2.34 3.20 0.60", "C 0.04 4.13 0.22", "H 2.91 2.41 1.09", "H 2.61 4.15 1.06", "H 2.63 3.22 -0.45", "H 0.79 3.67 2.81", "H 1.04 1.92 2.67", "H -0.57 2.60 2.38", "H -1.03 3.94 0.31", "H 0.28 5.04 0.78", "H 0.24 4.30 -0.84", "C 0.95 -0.88 2.83", "N -0.15 -0.49 1.96", "C -1.28 -0.20 2.82", "H 0.70 -1.79 3.39", "H 1.86 -1.05 2.28", "H 1.15 -0.10 3.59", "H -2.14 0.16 2.26", "H -1.03 0.57 3.57", "H -1.59 -1.10 3.38", "C -2.60 -1.45 0.08", "N -2.03 -0.12 -0.13", "H -1.84 -2.23 -0.08", "H -3.41 -1.67 -0.63", "H -2.99 -1.56 1.10", "H -2.59 1.90 -0.03", "H -3.83 0.84 -0.71", "H -3.52 0.83 1.04", "C 3.05 -0.80 0.09", "C 1.51 -2.62 0.12", "H 3.14 0.29 0.03", "H 3.42 -1.10 1.08", "H 3.71 -1.26 -0.66", "H 0.46 -2.93 0.02", "H 2.09 -3.21 -0.61", "H 1.83 -2.91 1.12", "H 0.75 0.61 -2.71", "H -2.35 -0.22 -1.94", "Al 0.34 -1.48 -3.68", "H 1.91 -1.57 -1.95", "H 3.12 0.27 -1.96", "H -4.93 -1.31 -1.96", "Al -1.47 0.60 -4.02", "H -0.27 -2.98 -2.02", "H 1.11 2.56 -1.93", "H -0.22 5.35 -2.80", "O 4.44 -1.48 -2.81", "H -1.33 1.85 -1.93", "H 2.20 4.90 -1.95", "H -2.92 -2.42 -2.78", "O -4.56 1.62 -2.80", "O -0.98 4.74 -2.81", "H 1.60 -4.00 -2.78", "H -3.81 2.24 -2.77", "O 3.53 3.17 -2.79", "O -3.66 -3.05 -2.79", "O 1.89 -1.93 -2.85", "H 5.19 -0.87 -2.79", "O -2.60 -0.38 -2.87", "O -1.68 2.06 -2.80"]}, "run_times": ["the ground state of a slab in VASP, in PBEsol and then r²SCAN and then HSE06, with its answer to a field (196 atoms): 1,675 s on 16 vCPUs (AMD EPYC).", "a core hole of a slab in VASP, in PBEsol and then r²SCAN and then HSE06, 7 runs (196 atoms): 1,020 to 1,508 s each on 16 vCPUs (AMD EPYC, Intel Xeon)."]}